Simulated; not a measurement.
{"formula": "TlIn2UI6", "space_group": "R3", "property": "orbital make-up of the electronic states", "method": {"name": "r²SCAN+U (U = 1 eV on uranium), with Löwdin's projections of the states", "program": "dft", "known_error": "We haven't tested it with a U on an f shell, and without a U another choice of orbitals often changes a share by 10 to 60% of itself, and typically moves a centre by 0.1 eV, or by 0.3 for an early metal's d and 0.7 for a metal's p."}, "notes": ["The DFT code projects the states on free atoms' orbitals, made orthogonal by Löwdin's method, and our own script averages over energy, so counts and shares are approximate.", "A shell's centre is the mean energy of the middle 80% of its filled states, over all its element's atoms, and its marks are the means around their 10% and 90% points. Its count includes its share of the bonds, so a formally empty shell has one too.", "Energies are from the valence-band top, and states are counted down to −12 eV, or −17 for Tl 6s, Tl 6p, In 5s, In 5p, U 6d and I 5p. A shell may have gaps between its marks, so its centre is a mean and needn't be a level. Weight in a distant band can pull a mark far out, and the centre too.", "The U lowers the filled states of the shell that it acts on and raises the empty ones, so these figures depend on its size.", "In reality the 5f states of U are much changed by spin–orbit coupling and by correlation, which are left out, so their figures are only a rough guide.", "The shares of the highest filled and the lowest empty state are means over any states that are degenerate with them. Those within 0.3 eV can differ, since a flatter band nearby can outweigh that state.", "The rest of the states lies in shells that aren't named, such as most elements' outer s, or in no orbital, as between the atoms. Most metals' empty p shells aren't projected on, so their neighbours' counts and shares take in part of that weight.", "The d shell of U is wide enough to take in part of the neighbours' states, so its weight in the filled states can be too high.", "These states are calculated without spin–orbit coupling, which would split I 5p, In 5p and Tl 6p.", "The remaining notes are on the crystal's structure and ground state.", "The ground state's moments on uranium are the spins alone, without the orbital moments that spin–orbit coupling brings. The real moments on uranium, and their order, may be quite different, or they may vanish.", "In our tests on UO₂, CeO₂ and CeF₃, the gap in r²SCAN+U was about 1 to 3 eV too narrow (against the measured gaps in Chen and Kaltsoyannis, J. Phys. Chem. C 126, 11426, 2022; Lukens et al., Chemical Science, 2023; and Itoh et al., Journal of Luminescence, 2009).", "With spin–orbit coupling a gap in r²SCAN+U is usually too narrow, so it needn't be nearer the real one than the gap without.", "r²SCAN+U can choose the wrong magnetic order, or give one to a crystal that really has none."], "caution": "The crystal's structure or ground state is in some doubt; see the notes after the results.", "values": {"filled_shells": {"Tl 6s": {"electrons_per_atom": 2.0, "centre_eV": -5.09, "lower_mark_eV": -5.8, "upper_mark_eV": -1.7}, "Tl 6p": {"electrons_per_atom": 0.9, "centre_eV": null, "lower_mark_eV": null, "upper_mark_eV": -2.1}, "In 5s": {"electrons_per_atom": 2.0, "centre_eV": -3.24, "lower_mark_eV": -4.9, "upper_mark_eV": -0.9}, "In 5p": {"electrons_per_atom": 0.9, "centre_eV": null, "lower_mark_eV": null, "upper_mark_eV": -1.9}, "U 6d": {"electrons_per_atom": 1.8, "centre_eV": null, "lower_mark_eV": null, "upper_mark_eV": -1.8}, "U 5f": {"electrons_per_atom": 3.2, "centre_eV": -0.18, "lower_mark_eV": -1.4, "upper_mark_eV": -0.1}, "I 5p": {"electrons_per_atom": 5.3, "centre_eV": -2.49, "lower_mark_eV": -3.8, "upper_mark_eV": -1.5}}, "shares_within_0.3_eV_of_the_valence_band_top_percent": {"U 5f": 91, "I 5p": 7, "In 5s": 1, "In 5p": 1}, "shares_within_0.3_eV_of_the_conduction_band_bottom_percent": {"U 6d": 36, "U 5f": 30, "In 5p": 13, "Tl 6p": 11, "I 5p": 5, "the rest": 6}, "shares_of_the_highest_filled_state_percent": {"U 5f": 78, "I 5p": 16, "In 5s": 3, "Tl 6s": 1, "In 5p": 1}, "shares_of_the_lowest_empty_state_percent": {"U 6d": 55, "In 5p": 16, "Tl 6p": 16, "U 5f": 6, "I 5p": 2, "the rest": 6}, "other_spins_edge_below_the_valence_band_top_eV": 0.55, "other_spins_edge_above_the_conduction_band_bottom_eV": 0.38, "top_and_bottom_have_opposite_spins": false}, "structure": {"cell": {"a": 8.672, "c": 22.257}, "sites": [["Tl", "3a", 0, 0, 0], ["In", "3a", 0, 0, 0.1963], ["In", "3a", 0, 0, 0.7074], ["U", "3a", 0, 0, 0.5091], ["I", "9b", 0.0013, 0.2854, 0.5986], ["I", "9b", 0.0519, 0.7115, 0.1003]], "relaxed_in": "r²SCAN+U (U = 1 eV on uranium)", "starting_structure": "a calculated one from the Alexandria database"}, "ground_state": {"method": "r²SCAN+U", "program": "dft", "energy_above_hull_meV_per_atom": 38, "magnetic_order": "ferromagnetic", "kind_of_order_is_decided_in_this_method": false}, "notes_on_the_results": {"notes": ["Part of Tl 6p lies far down, among the s bands, which pull its lower mark down to −12.7 eV, and can pull its centre too, which comes out at −4.41 eV, so neither is given as a value.", "Part of In 5p lies far down, among the s bands, which pull its lower mark down to −12.7 eV, and can pull its centre too, which comes out at −3.97 eV, so neither is given as a value.", "Part of U 6d lies far down, among the s bands, which pull its lower mark down to −12.5 eV, and can pull its centre too, which comes out at −3.92 eV, so neither is given as a value.", "The remaining notes are on the crystal's structure and ground state.", "The magnetic order is undecided, since the lowest states are too close to rank with confidence. The spins lie 8.7 Å or more apart and hardly couple, so they would be paramagnetic at all but the lowest temperatures.", "The gap depends on the order: in r²SCAN+U and on the same k-points, another state, with opposed spins and no net moment, has a gap that is 0.14 eV wider.", "The electrons with a U may settle in several states, and this is the lowest that a search found in this cell."]}, "run_times": {"this_property": ["r²SCAN+U single point with density of states (10 atoms, 4×4×4 k-mesh, 8×8×8 k-mesh for the density of states, spin-polarised): 2.8 min on 16 vCPUs (Intel Xeon)."]}}